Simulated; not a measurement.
{"formula": "GeSe2", "space_group": "I-42d", "property": "point defect", "of": {"defect": "As on Ge's site"}, "method": {"name": "r²SCAN+rVV10 supercell at one k-point, searched from several starting structures in PBEsol, corrected for its size, and set against HSE06's band edges, with the energies of the states that are stable or nearly so from a larger supercell of 96 atoms", "program": "VASP 6.6.1, with our DFT code for the band edges and the permittivity, and pydefect 0.10.1 for the correction", "known_error": "Twenty donors' levels were 0.15 eV from measured ones on average, but the seven deeper than 0.1 eV were 0.4 off and the worst 1.4; formation energies were 0.5 eV off for Schottky and Frenkel pairs, nearly all in halides, and a like calculation of neutral oxygen vacancies was 0.8 eV off; those tests had no larger supercell."}, "notes": ["Charges from +1 to −1 were calculated, in a supercell of 48 atoms whose images lie 11.6 Å apart. There, at one mean-value k-point, away from Γ, VASP relaxed seven defect structures with PBEsol, and then, with r²SCAN+rVV10, the best at each charge that the defect held. A relaxation stops, often at its first step in the second functional, once it is predicted to gain under 4 meV more in the first or 8 meV in the second, and that gain is counted. One that runs out of steps may have up to 50 meV left. The size correction (after Kumagai and Oba) uses a static permittivity of 9.4 to 10.5 by axis.", "The remaining notes are on the crystal's structure and ground state.", "The gap in r²SCAN+rVV10 is typically 20 to 30% too narrow, by our tests."], "caution": "Some of these results are doubtful; see the notes after them.", "values": {"host_band_gap_eV": 2.37, "stable_charges": [1, 0, -1], "transition_levels": [{"charges": "+1/0", "above_valence_band_eV": 1.01, "below_conduction_band_eV": 1.36}, {"charges": "0/-1", "above_valence_band_eV": 1.12, "below_conduction_band_eV": 1.25}], "formation_energy_with_fermi_level_at_valence_band_top_eV": {"+1": -0.07, "0": 0.94, "-1": 2.06}, "formation_energy_with_fermi_level_in_mid_gap_eV": 0.88, "growth_for_these_energies": {"favours_the_defect": "most", "chemical_potentials_from_elements_at_0_K_eV": {"As": -0.34, "Ge": -0.9}, "in_equilibrium_with": ["elemental Se", "solid As₂Se₃ from the Materials Project"]}, "unpaired_electrons": {"+1": 0, "0": 1, "-1": 0}, "capture_of_a_carrier": {"charge_before": 0, "captures": "electron", "zero_phonon_line_eV": 1.25, "relaxation_energy_eV": 0.45, "mean_phonon_energy_meV": 20, "huang_rhys_factor": 22.3, "classical_barrier_to_nonradiative_capture_eV": 0.35, "emission_peak_if_radiative_eV": 0.8, "emission_width_at_300_K_eV": 0.37}}, "structure": {"cell": {"a": 5.796, "c": 9.631}, "sites": [["Ge", "4a", 0, 0, 0], ["Se", "8d", 0.2475, 0.25, 0.125]], "relaxed_in": "r²SCAN+rVV10", "starting_structure": "a calculated one from the Materials Project"}, "ground_state": {"method": "r²SCAN+rVV10", "program": "our DFT code", "energy_above_hull_meV_per_atom": 0, "magnetic_order": "none"}, "notes_on_the_results": {"notes": ["Aligned by the mean electrostatic potential, HSE06's valence-band top lies 0.26 eV below r²SCAN+rVV10's, and its conduction-band bottom 0.30 eV above r²SCAN+rVV10's, whose gap is 1.80 eV with the supercell's settings. Unless it is said below, a deep level stays put while those edges move, so its depth changes by that edge's shift.", "With r²SCAN+rVV10, VASP also relaxed the states that are stable or nearly so in a larger supercell, of 96 atoms whose images lie 15.1 Å apart, and corrected them likewise. That changed their energies by 0.00 eV at +1, −0.01 eV at 0 and −0.05 eV at −1. The results include those changes, while the structures, the relaxation that follows a capture and any other state's energy are the first cell's. Counting from the valence-band top, the first cell alone gave (+1/0) at 1.02 eV; (0/−1) at 1.16 eV.", "At a charge of +1, it has 4 Se at 2.36 Å, where Ge had 4 Se at 2.37 Å. At a charge of 0, with one unpaired electron and 70% of the atoms' spin on two Se and one As, it has 4 Se at 2.42 to 2.52 Å, where Ge had 4 Se at 2.37 Å. At a charge of −1, it has 4 Se at 2.45 to 2.69 Å, where Ge had 4 Se at 2.37 Å, and lies 0.5 Å off the site.", "At a charge of 0 the defect can capture an electron from the conduction-band bottom, which frees 1.25 eV. The atoms then move, by 6.2 amu^½ Å in mass-weighted distance, and give 0.45 eV to phonons, so the emission peaks at 0.80 eV. Of that relaxation, 0.06 eV is the correction for the cell's size, mostly for the ions' polarisation beyond it. The motion and its forces are only those within the cell. By the forces that set off that motion, the phonons' mean energy is 20 meV, and so the Huang–Rhys factor is 22. That makes the band 0.23 eV wide at half its height in the cold, and 0.37 eV at 300 K. The two states' parabolas cross 0.35 eV up, which is the classical barrier to capture without light. Any error in HSE06's gap passes into these energies. Stiff modes rule the phonons' mean energy, so the Huang–Rhys factor is a lower bound. In our tests in GaN, this method's emission peaks were 0.15 to 0.9 eV too low.", "These further numbers aren't settled. At a charge of 0 the search for a trapped hole found one that is bound by 1.16 eV, but only 23% of it lies on its leading atom. The distortion that traps the hole costs 0.47 eV, so that its light would peak at 0.74 eV.", "With the Fermi level less than 0.07 eV above the valence-band top, or less than 0.31 eV below the conduction-band bottom, its energy is below zero, so it would form until it had pushed the Fermi level back.", "The charge 0 is stable by only 0.05 eV, which is within this method's error, so it may not be stable at all. Only the nearest neighbours are listed, so longer bonds may be left out."]}, "run_times": {"this_property": ["Our DFT code, r²SCAN single point, 2 runs (6 atoms): 5 s (75 k-points) and 11 s (245 k-points) on 4 vCPUs (Intel Xeon 6975P-C).", "Our DFT code, r²SCAN single point with band energies, 3 runs (6 atoms): from 4 s (5×5×5 k-mesh, bands at 4 k-points) to 8 s (75 k-points, bands at 29 k-points) on 4 vCPUs, summing to 18 s.", "Our DFT code, HSE06 single point with band energies (6 atoms, 75 k-points, bands at 8 k-points): 40 s on 16 vCPUs (AMD EPYC).", "Our DFT code, r²SCAN DFPT Γ-point phonons, permittivity and Born charges with their ground state (6 atoms, 5×5×5 k-mesh, 5×5×5 k-mesh for the density and further k-points of its own for the field's response): 64 s on 4 vCPUs (Intel Xeon 6975P-C).", "pydefect, finite-size charge corrections, 17 runs: 2 to 3 s each on 4 vCPUs (AMD EPYC), summing to 38 s.", "Its runs, timed or not, include those on the perfect crystal, and any on an element, but not those behind its hull of competing phases."]}}